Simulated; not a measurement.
{"formula": "CaZn2Si2", "space_group": "I4/mmm", "property": "plasma frequency and Fermi velocity", "method": {"name": "r²SCAN", "program": "The DFT code and BoltzTraP2 26.3.1", "known_error": "In our tests on 28 metals, its plasma frequencies missed the measured ones by 13% in the median and were mostly too high, most of all in the magnets Fe and FeSn, at 1.7 and 2.6 times the measured."}, "notes": ["BoltzTraP2 interpolated the bands from 1391 irreducible k-points. The sums over the Fermi surface are at 300 K, without spin–orbit coupling. The plasma frequency is Drude's, unscreened. All electrons are taken to have one mean free path λ, which isn't calculated. Correlations that make electrons heavier are left out."], "caution": "Some of these results are doubtful; see the notes after them.", "structure": {"cell": {"a": 4.208, "c": 10.102}, "sites": [["Ca", "2a", 0, 0, 0], ["Zn", "4d", 0, 0.5, 0.25], ["Si", "4e", 0, 0, 0.3842]], "relaxed_in": "r²SCAN", "starting_structure": "a calculated one from the Materials Project"}, "values": {"plasma_frequency_eV": 4.04, "rms_fermi_velocity_1e5_m_per_s": 8.55, "resistivity_times_mean_free_path_1e-16_ohm_m2": 27.4, "lowest_plasma_frequency_eV": 3.44, "highest_plasma_frequency_eV": 4.31, "resistivity_times_mean_free_path_along_best_axis_1e-16_ohm_m2": 25.2, "resistivity_times_mean_free_path_along_worst_axis_1e-16_ohm_m2": 33.1}, "ground_state": {"method": "r²SCAN", "program": "dft", "energy_above_hull_meV_per_atom": 10, "magnetic_order": "none"}, "notes_on_the_results": {"notes": ["The plasma frequency is 4.31 eV in the ab plane and 3.44 along c, with a root mean square of 4.04.", "The resistivity times λ is 25.2 × 10⁻¹⁶ Ω m² in the ab plane and 33.1 along c, with a harmonic mean of 27.4.", "These figures aren't quite converged: between the two densest k-meshes that were used, the lowest, the middle and the highest plasma frequency differ by 0.07, 0.26 and 0.26 eV, and their root mean square by 5%.", "A check of the slopes at some points suggests that the interpolation makes the plasma frequency about 4% too low."]}, "run_times": {"this_property": ["r²SCAN single point with band energies, 5 runs (5 atoms, 512 k-points): from 3 s (bands at 89 k-points) to 18 s (bands at 320 k-points) on 4 vCPUs (AMD EPYC), summing to 39 s.", "r²SCAN single point with band energies, 2 runs (5 atoms, 512 k-points): 7 s (bands at 525 k-points) and 8 s (bands at 1,391 k-points) on 16 vCPUs.", "BoltzTraP2, band interpolation and Boltzmann transport, 4 runs (5 atoms, 4 bands): from 6 s (89 irreducible k-points) to 17 s (1,391 irreducible k-points) on 4 vCPUs (AMD EPYC), summing to 39 s.", "Together these used 9.2 vCPU-minutes."]}}